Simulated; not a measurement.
{"property": "capture of carriers at a defect's level", "host": "wurtzite AlN", "formula": "AlN", "space_group": "P6_3mc", "defect": "As on a site of Al", "symbol": "As_Al", "level": "(-1/-2)", "series": ["Capture at the levels of As_Al in wurtzite AlN", "Capture at the (-1/-2) level of As_Al in wurtzite AlN, alone and with a neighbouring defect", "Capture at the (-1/-2) level of defects on a site of Al in wurtzite AlN", "Capture at the (-1/-2) level of As on a cation's site, in several hosts"], "method": "Every value is calculated by DFT, and not measured, in our plane-wave PAW DFT code. Each is under its method's name: the screened hybrid HSE06; DD-r²SCAN, which is r²SCAN with a share of 1/ε∞ = 0.236 of unscreened exact exchange; the middle-range hybrid HISS; or plain r²SCAN, whose gap is too narrow. The cell has 160 sites, on r²SCAN's lattice, with one mean-value k-point and smooth cutoffs centred on 480 eV (HSE06 and HISS) and 510 eV (DD-r²SCAN and r²SCAN). Each charge's start came from a search of many sites, shapes and spins in r²SCAN and HSE06. HSE06 relaxed those starts. To find two states that a downhill path joins, one charge's structure is then given the other charge and relaxed. Each method relaxed both states at those spins, and followed each along the line through the minima, with closed shells kept unpolarised. Lower electronic states were searched for at both minima's structures, and not at the other points. The points take a looser SCF tolerance than the default, which moved a test's energy by under 0.2 meV. Where the carrier leaves its orbital on the defect, the difference of the two curves is extended as a straight line. Levels have Kumagai and Oba's correction (Phys. Rev. B 89, 195205), and count from that method's own band edges. The ions beyond the cell are added, as a second vibration that a point charge displaces, to the relaxation energies, Huang–Rhys factors, light, barriers and cross-sections. Cross-sections follow Alkauskas, Yan and Van de Walle (Phys. Rev. B 90, 075202), on each method's anharmonic curves. All take HSE06's electron–phonon coupling with the bands within 26 meV of the edge, uncorrected for the cell's charge, and a point charge's Sommerfeld factor at HSE06's harmonic mean mass. That analysis is by our own code. There is no spin–orbit coupling, dispersion term, vibrational entropy or narrowing of the gap by vibrations.", "lab_check": {"result": "This kind missed most of the marks that were set before it was compared with measurements. Only its levels passed. The figures are HSE06's, mostly for Si, Ge and GaN, and no gate oxide or silicon nitride was checked.", "levels": "Passed in HSE06 and DD-r²SCAN, and missed in the other two. 55 of 57 were found, and missed by 0.13 eV on average (10% of the gap), and by up to 0.67. DD-r²SCAN's missed by 0.13, HISS's by 0.18 and r²SCAN's by 0.28. Differences within a host missed by 0.14 eV, which is 90% of their mean size, though those over 0.2 eV had the right sign in 93% of pairs. The only three in oxides (Ga₂O₃ and ZnO) were all about 0.4 eV too shallow (34 to 71% of their depth). HSE06's gaps of GaN and AlN are 8% too narrow, and the other hybrids' 5 to 16% too wide. Oxides' gaps may be further off.", "relaxation_energies": "Missed. 20 were too large by 0.17 eV on average (53% of the measured mean), as an offset and not a factor, and the other hybrids' were larger still. In GaN about 0.07 eV of that comes from how the measured ones are defined. Changes within a host were good to 28%, and those over 0.1 eV had the right sign in 96% of pairs. Ten phonon energies were 37% too low, largely as they leave out the ions beyond the cell.", "light": "Missed. All 16 energies were too low, by 0.45 eV on average (17%; DD-r²SCAN's missed by 12% and HISS's by 11%) and by up to 1.3 in ZnO, though changes over 0.2 eV within a host all had the right sign. Ten widths in GaN were within 11% on average, but their order was unreliable.", "cross_sections": "Missed badly. 30 of 44 got a value. The 16 that release under three times their relaxation energy were off by a median factor of 10, and by up to 10⁵. The other 14 were off by a median factor of about 6,000, and by up to 10¹⁰ or more, nearly all too low, as were all 7 at attractive centres.", "barriers": "Missed. The cross-sections' own had a value for only 11, which missed by 0.02 eV on average, or as much as their size. Of the 16 classical barriers on the curves, 8 were under 0.1 eV, and the rest were 0.12 to 2.3 eV. So a high barrier or a small cross-section here doesn't show that the real capture is slow."}, "known_error": "A random sample, of 69 levels of 25 defects, was repeated in HSE06 in a cell about twice as large, at one k-point. In gaps over 2 eV the levels moved by 0.3% of the gap on average, the relaxation energies by 1.5% of their mean and the barriers by 5% of theirs. In narrower gaps those were 1.3%, 7% and 27%, the last mostly in a few cases. Cross-sections typically moved under twofold, but at worst by over 10⁵ (in Ge). By the later, fuller set of those repeats, about one in nine distances between the minima, and one in seven Huang–Rhys factors, moved by 10% or more. Searching 26 crossings in all coordinates changed their barriers by about 20% of their mean, and lowered 5 by over 0.1 eV. In a small cell, VASP's HSE06 repeated 172 sums of the two relaxation energies to 0.3% of their mean in the wider gaps, and to 0.5% in the narrower. In one more it ended in another electronic state, and was 55% higher. A barrier that rests on an extended curve is rough. Searching 47 defects again, with three times the random moves, found a state that was over 0.1 eV lower at 5 of their 154 stable charges (3%), all in oxides.", "definitions": "Q is the mass-weighted distance along the straight line from the higher charge's minimum (x = 0) to the lower's (x = 1). A charge's relaxation energy is its energy at the other's structure above its own minimum. Its phonon energy is from the cell's curvature along Q about that minimum, and its Huang–Rhys factor counts the phonons in its relaxation. A barrier on the curves is the least classical energy at which the two states meet, with the carrier at its band's edge. Tunnelling or a crossing off the line can make a real activation energy far lower, and a repulsive centre's field adds to it. Marcus's is (released − λ)²/4λ, for the mean relaxation energy λ, where the two are within twofold. A capture is inverted if it releases more than the final charge's relaxation energy. Light's energies are vertical ones, between the level and that band's edge. They're given where they lie in the gap and both charges keep the carrier on the defect, and don't show that it glows. A width is at half height, for a Gaussian. It takes one vibration along the line for all those in the cell, and so is narrower than they would give wherever soft and stiff ones both take part. A cross-section is for direct capture by many phonons alone, into one final structure, and is the coefficient over √(3kT/m), with the density-of-states mass. It leaves out capture through excited or hydrogen-like states, other vibrations, Auger capture and light, so a real one can be far larger. The carrier is taken to be in its band, though many oxides trap holes by themselves. A host's atom between the sites, with an empty site beside it, has sometimes just swung aside by about 1 Å, with its bonds whole. A small v is a vacancy.", "notes_with_values_in_HSE06_unless_they_name_another_method": ["Some of these results are doubtful; see the notes after them."], "band_gap_eV": {"HSE06": 5.59, "DD-r²SCAN": 6.65, "HISS": 6.62, "r²SCAN": 4.91}, "level_above_valence_band_eV": {"HSE06": 4.49, "DD-r²SCAN": 5.02, "HISS": 4.96, "r²SCAN": 3.97}, "distance_between_the_minima_u½Å": {"HSE06": 1.84, "DD-r²SCAN": 1.85, "HISS": 1.85, "r²SCAN": 1.82}, "longest_move_of_an_atom_Å": {"HSE06": 0.24, "DD-r²SCAN": 0.23, "HISS": 0.23, "r²SCAN": 0.22}, "part_of_each_relaxation_energy_from_ions_beyond_the_cell_eV": 0.2, "states": [{"charge": -1, "net_spin_μB": 1, "structure_in_HSE06": "One As lies 0.37 Å from a 4-fold site of Al, with 3 N at 1.94 to 2.49 Å. Of the host's other atoms, these have drawn together: Al–N from 3.08 to 2.08 Å.", "relaxation_energy_eV": {"HSE06": 0.92, "DD-r²SCAN": 0.96, "HISS": 0.99, "r²SCAN": 0.89}, "phonon_energy_meV": {"HSE06": 44, "DD-r²SCAN": 45, "HISS": 46, "r²SCAN": 43}, "Huang_Rhys_factor": {"HSE06": 18.0, "DD-r²SCAN": 19.0, "HISS": 19.0, "r²SCAN": 18.0}}, {"charge": -2, "net_spin_μB": 0, "structure_in_HSE06": "One As lies 0.52 Å from a 4-fold site of Al, with 3 N at 1.99 to 2.52 Å. Of the host's other atoms, these have drawn together: Al–N from 3.08 to 2.06 Å.", "relaxation_energy_eV": {"HSE06": 1.0, "DD-r²SCAN": 1.06, "HISS": 1.08, "r²SCAN": 0.97}, "phonon_energy_meV": {"HSE06": 44, "DD-r²SCAN": 45, "HISS": 46, "r²SCAN": 44}, "Huang_Rhys_factor": {"HSE06": 20.0, "DD-r²SCAN": 21.0, "HISS": 21.0, "r²SCAN": 19.0}}], "electron_capture": {"reaction": "As_Al(-1) + e⁻ → As_Al(-2)", "centre": "repulsive", "energy_released_eV": {"HSE06": 1.11, "DD-r²SCAN": 1.62, "HISS": 1.66, "r²SCAN": 0.93}, "barrier_on_the_curves_eV": {"HSE06": 0.0, "DD-r²SCAN": 0.07, "HISS": 0.07, "r²SCAN": 0.0}, "Marcus's_barrier_eV": {"HSE06": 0.01, "DD-r²SCAN": 0.09, "HISS": 0.1, "r²SCAN": 0.0}, "emitted_light_eV": {"HSE06": 0.11, "DD-r²SCAN": 0.57, "HISS": 0.58}, "absorbed_light_that_frees_the_carrier_eV": {"HSE06": 2.03, "DD-r²SCAN": 2.58, "HISS": 2.65, "r²SCAN": 1.82}, "direct_multiphonon_cross_section_at_300_K_cm²": {"HSE06": 6e-18, "DD-r²SCAN": 1.3e-18, "HISS": 1.2e-18, "r²SCAN": 5.9e-18}, "its_range_among_the_hybrids_in_decades": 0.7, "in_HSE06": {"coupling_eV_per_u½Å": 0.015, "coupling_taken_at": "As_Al(-2)", "Sommerfeld_factor_at_300_K": 0.0077, "coefficient_at_300_K_cm³_per_s": 1.3e-10, "cross_section_cm²": {"150 K": 1.5e-18, "450 K": 1e-17}, "its_activation_energy_near_300_K_eV": 0.04}}, "hole_capture": {"reaction": "As_Al(-2) + h⁺ → As_Al(-1)", "centre": "attractive", "energy_released_eV": {"HSE06": 4.49, "DD-r²SCAN": 5.02, "HISS": 4.96, "r²SCAN": 3.97}, "barrier_rests_on_an_extended_curve_in": "HSE06, DD-r²SCAN, HISS and r²SCAN", "barrier_on_the_curves_eV": {"HSE06": "over 2.5", "DD-r²SCAN": "over 2.5", "HISS": "over 2.5", "r²SCAN": "over 2.5"}, "Marcus's_barrier_eV": {"HSE06": "over 2.5", "DD-r²SCAN": "over 2.5", "HISS": "over 2.5", "r²SCAN": 2.49}, "emitted_light_eV": {"HSE06": 3.57, "DD-r²SCAN": 4.06, "HISS": 3.97, "r²SCAN": 3.09}, "its_width_at_0_K_eV": {"HSE06": 0.52, "DD-r²SCAN": 0.53, "HISS": 0.54, "r²SCAN": 0.51}, "absorbed_light_that_frees_the_carrier_eV": {"HSE06": 5.49, "DD-r²SCAN": 6.08, "HISS": 6.04}, "doubts_on_the_cross_section": "In HSE06 the capture releases over three times its relaxation energy, where one vibration gives far too little, and other routes usually take over. An attractive centre often captures much faster through its hydrogen-like states.", "direct_multiphonon_cross_section_at_300_K_cm²": {"HSE06": "under 1e-24", "DD-r²SCAN": "under 1e-24", "HISS": "under 1e-24", "r²SCAN": "under 1e-24"}, "in_HSE06": {"coupling_eV_per_u½Å": 0.038, "coupling_taken_at": "As_Al(-1)", "Sommerfeld_factor_at_300_K": 32.0}}, "agreement_between_methods": {"the_level_lies": {"in the gap's upper half": "HSE06, DD-r²SCAN, HISS and r²SCAN"}, "the_lower_barrier_on_the_curves_is": {"the electron's": "HSE06, DD-r²SCAN, HISS and r²SCAN"}, "the_electron's_capture_is": {"inverted": "HSE06, DD-r²SCAN and HISS", "not inverted": "r²SCAN"}, "the_hole's_capture_is": {"inverted": "HSE06, DD-r²SCAN, HISS and r²SCAN"}, "range_of_λ_among_the_hybrids_as_percent_of_its_mean": 7}, "atoms_in_HSE06": {"orbital_that_takes_the_carrier": "By Löwdin's projections at x = 0.5 and one k-point, which can make like atoms differ, it has 50% on As1 (mostly p) and 19% on N3 (mostly p), and 2% on the half of the atoms that is furthest from the defect.", "bonds_and_near_distances_that_change_most_Å_from_-1_to_-2": ["As1–N3 2.49 → 2.86", "N1–As1 1.939 → 1.994", "N2–As1 1.940 → 1.995", "Al5–N3 1.822 → 1.773", "N4–Al2 1.893 → 1.939", "Al4–N3 1.823 → 1.779", "N3–Al3 1.824 → 1.782"], "columns": "atom | place at x = 0, in Å from the defect's middle | move to x = 1, in Å | moments at x = 0 and 1, in μB | Bader charges likewise", "nearest_atoms": ["As1 | 0.00 0.00 0.00 | -0.10 0.07 0.08 | 0.42 0.00 | 0.83 0.28", "N1 | -1.34 -1.10 -0.87 | -0.02 -0.04 -0.01 | 0.04 0.00 | -2.18 -2.21", "N2 | 0.28 1.71 -0.87 | 0.02 0.06 -0.02 | 0.04 0.00 | -2.19 -2.21", "N3 | 2.02 -1.18 -0.85 | 0.19 -0.11 -0.09 | 0.18 0.00 | -2.27 -2.41", "Al1 | -2.81 -0.16 -0.12 | 0.07 0.03 0.02 | 0.04 0.00 | 2.48 2.48", "Al2 | -1.27 2.51 -0.12 | 0.01 -0.06 0.02 | 0.04 0.00 | 2.48 2.48", "Al3 | 3.40 -0.20 -0.15 | 0.01 -0.02 -0.02 | 0.01 0.00 | 2.48 2.48", "Al4 | 1.87 -2.86 -0.15 | 0.02 -0.01 -0.02 | 0.01 0.00 | 2.48 2.48", "Al5 | 1.87 -1.09 -2.66 | 0.03 -0.02 -0.01 | 0.01 0.00 | 2.48 2.48", "N4 | -1.26 4.30 -0.72 | -0.01 -0.02 0.01 | 0.00 0.00 | -2.48 -2.48"]}, "curves_in_HSE06": {"columns": "x | Q in u½Å | the cell's energy in eV above its own minimum, of As_Al(-1) | of As_Al(-2). Brackets mark a point that the curve leaves out, as one charge's electrons are changing their state there or before it, and a dash one that wasn't obtained.", "points": ["-1.84 | -3.39 | 2.353 | –", "-1.30 | -2.40 | 1.373 | (3.694)", "-0.86 | -1.59 | 0.605 | (2.689)", "-0.43 | -0.79 | 0.148 | 1.639", "0.00 | 0.00 | 0.000 | 0.801", "0.25 | 0.46 | 0.048 | 0.448", "0.50 | 0.92 | 0.187 | 0.198", "0.75 | 1.38 | 0.413 | 0.049", "1.00 | 1.84 | 0.718 | 0.000", "1.42 | 2.62 | 1.398 | 0.136", "1.89 | 3.49 | 2.359 | 0.594", "2.38 | 4.38 | 3.551 | 1.396", "2.89 | 5.32 | (5.034) | 2.601"]}, "host_crystal": {"primitive_cell_Å": ["3.1071 0.0000 0.0000", "-1.5536 2.6908 0.0000", "0.0000 0.0000 4.9789"], "supercell_matrix": [[-4, 0, 0], [1, -2, 2], [2, 5, 0]], "nearest_image_Å": 12.4, "means_over_directions_in_r²SCAN": {"optical_permittivity": 4.24, "static_permittivity": 8.23, "mean_longitudinal_optical_phonon_meV": 113}, "masses_of_one_band_and_valley_in_HSE06": {"electron": {"density_of_states": 0.3, "harmonic_mean": 0.3}, "hole": {"density_of_states": 1.6, "harmonic_mean": 0.64}}}, "notes_on_the_results": {"notes_with_values_in_HSE06_unless_they_name_another_method": ["As_Al(-1) is never the lowest charge (a negative U), by at least 0.08 eV: 0 and -2 are equal at 4.56 eV from the valence band's edge."]}, "run_times": ["HSE06 relaxation and search for lower electronic states in our DFT code, 3 runs (160 atoms): 17 to 20 s each on one H100.", "HSE06 in our DFT code: both charges' relaxations, the points of both curves, and the searches for lower electronic states (160 atoms): 174 s on one H100.", "HSE06 relaxation of the perfect supercell, and band edges in the primitive cell, in our DFT code (160 atoms): 16 s on one H200.", "HSE06 electron–phonon couplings with the band edges in our DFT code (160 atoms): 90 s on one H100.", "DD-r²SCAN in our DFT code: both charges' relaxations, the points of both curves, and the searches for lower electronic states (160 atoms): 150 s on one H100.", "DD-r²SCAN relaxation of the perfect supercell, and band edges in the primitive cell, in our DFT code (160 atoms): 17 s on one H200.", "HISS in our DFT code: both charges' relaxations, the points of both curves, and the searches for lower electronic states (160 atoms): 170 s on one H100.", "HISS relaxation of the perfect supercell, and band edges in the primitive cell, in our DFT code (160 atoms): 34 s on one H200.", "r²SCAN in our DFT code: both charges' relaxations, the points of both curves, and the searches for lower electronic states (160 atoms): 513 s on 32 vCPUs (AMD EPYC 9755).", "r²SCAN relaxation of the perfect supercell, and band edges in the primitive cell, in our DFT code (160 atoms): 12 s on one H200."]}